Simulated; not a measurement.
{"formula": "Y2Re3Si5", "space_group": "P4/mnc", "property": "electric field gradients and quadrupole couplings", "method": {"name": "r²SCAN", "program": "dft", "known_error": "In our tests on 74 crystals, 83 quadrupole couplings of various elements lay typically 10% from the measured ones, and within 25% four times in five, though small ones can be far off."}, "notes": ["The gradients are for atoms at rest. Vzz is the tensor's principal value of largest size. A coupling is the size of eQVzz/h, for the isotope's tabulated quadrupole moment Q (Stone, IAEA, INDC(NDS)-0833, 2021). A site's number counts its element's sites in the structure's order. The gradients are calculated with harder PAW data than usual, which can change the gradients at elements other than Re by about a tenth.", "Spin–orbit coupling is left out, which can move the gradients at and beside Re. In our tests it moved some heavy elements' by next to nothing, and Bi's in Bi₂Se₃ by over half."], "caution": "Some of these results are doubtful; see the notes after them.", "values": {"sites": {"Y": {"Vzz_1e21_V_per_m2": 6.68, "asymmetry": 0.26}, "Re1": {"Vzz_1e21_V_per_m2": -6.32, "asymmetry": 0.15, "Vzz_axis": "along c (towards a neighbouring Re)", "isotope": "187Re", "quadrupole_coupling_size_MHz": 296, "highest_NQR_line_MHz": 88.5}, "Re2": {"Vzz_1e21_V_per_m2": -13.9, "asymmetry": 0.7, "Vzz_axis": "at right angles to c (towards a neighbouring Si)", "isotope": "187Re", "quadrupole_coupling_size_MHz": 651, "highest_NQR_line_MHz": 181}, "Si1": {"Vzz_1e21_V_per_m2": 3.82, "asymmetry": 0.0}, "Si2": {"Vzz_1e21_V_per_m2": 5.73, "asymmetry": 0.51}, "Si3": {"Vzz_1e21_V_per_m2": -4.3, "asymmetry": 0.21}}}, "structure": {"cell": {"a": 10.949, "c": 5.518}, "sites": [["Y", "8h", 0.0782, 0.2376, 0], ["Re", "4d", 0, 0.5, 0.25], ["Re", "8h", 0.3525, 0.6245, 0], ["Si", "4e", 0, 0, 0.2485], ["Si", "8g", 0.172, 0.672, 0.25], ["Si", "8h", 0.1858, 0.4738, 0]], "relaxed_in": "r²SCAN", "starting_structure": "a calculated one from the Materials Project"}, "ground_state": {"method": "r²SCAN", "program": "dft", "energy_above_hull_meV_per_atom": 0, "magnetic_order": "none"}, "notes_on_the_results": {"notes": ["By Löwdin's projections, Re1's d orbitals hold 6.21 electrons, and dxy + dx²−y² − (dxz + dyz)/2 − dz² is +0.23, with z along the axis of Vzz; Re2's d orbitals hold 6.33 electrons, and dxy + dx²−y² − (dxz + dyz)/2 − dz² is −0.08, with z along the axis of Vzz. These counts move charge from anions to cations, so they compare only between sites with like neighbours, and to about 0.03 electron. A positive imbalance makes Vzz more positive, but uneven p orbitals, which aren't counted, often outweigh it.", "At Y, Si1, Si2 and Si3, a coarser mesh of k-points may change the gradient by up to a quarter, or by 0.04 × 10²¹ V/m² where it is small."]}, "run_times": {"this_property": ["r²SCAN single point with electric field gradients, 2 runs (40 atoms, 800 eV cutoff): 60 s (80 k-points) and 93 s (160 k-points) on 16 vCPUs (AMD EPYC).", "r²SCAN single point (40 atoms, 160 k-points): 35 s on 16 vCPUs (AMD EPYC).", "Together these used 50 vCPU-minutes."]}}